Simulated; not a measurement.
{"series": "Responses to fields and strains: Hf0.5Zr0.5O2 with 2 X on cation sites and 1 anion vacancy, in a cell of 32 formula units, as a (001) film at 0% strain", "what_changes": "the element X", "about": "These values are gathered from the members' own records, and the series may have further members that aren't given here. A pair of members is compared in the methods that have both. The methods disagree on it if two put it in opposite orders, each by more than any stated margin, and it's otherwise too close to tell if one is within that margin. Signs are counted likewise. A percentage is null where the mean size is within the margin. Agreement between methods doesn't show that they're right.", "quantities": [{"quantity": "the polar phase's static permittivity normal to the film", "methods_and_checks": ["DFT, for one domain at 0 K, from structures that the learned potential PET-MAD proposed. Each functional has its own relaxations. Against measurements, the static permittivity of stress-free cells in r²SCAN+rVV10 had errors of −31 to +145% (8 values) in HfO2 and its alloys and −11 to +27% (6 values) in ZrO2 and its alloys."], "members": [{"member": "Al", "r²SCAN+rVV10": 30.1, "r²SCAN": 30.1, "PBEsol": 31.4, "LDA": 28.6}, {"member": "Y", "r²SCAN+rVV10": 24.6, "r²SCAN": 25.3, "PBEsol": 25.5, "LDA": 24.2}, {"member": "La", "r²SCAN+rVV10": 25.6, "r²SCAN": 26.4, "PBEsol": 26.5, "LDA": 25.0}, {"member": "Gd", "r²SCAN+rVV10": 24.9, "r²SCAN": 25.6, "PBEsol": 25.8, "LDA": 24.4}, {"member": "Ga", "r²SCAN+rVV10": 28.0, "r²SCAN": 28.7, "PBEsol": 28.9, "LDA": 28.1}, {"member": "Sc", "r²SCAN+rVV10": 24.3, "r²SCAN": 25.0, "PBEsol": 25.2, "LDA": 23.7}, {"member": "Er", "r²SCAN+rVV10": 24.5, "r²SCAN": 25.2, "PBEsol": 25.3, "LDA": 24.0}, {"member": "Lu", "r²SCAN+rVV10": 24.1, "r²SCAN": 24.8, "PBEsol": 24.9, "LDA": 23.6}], "agreement": {"margin": 0.3, "all methods": {"on_each_member's_sign": {"agree": 8, "disagree": 0}, "on_each_pair's_order": {"agree": 23, "disagree": 0, "too_close_to_tell": 5}}, "r²SCAN against r²SCAN+rVV10": {"on_each_member's_sign": {"agree": 8, "disagree": 0}, "on_each_pair's_order": {"agree": 23, "disagree": 0, "too_close_to_tell": 5}, "mean_difference": 0.625, "mean_absolute_difference_as_percent_of_the_mean_size": 2.4, "mean_absolute_difference_in_changes_between_members_as_percent_of_their_mean_size": 8.7}, "PBEsol against r²SCAN+rVV10": {"on_each_member's_sign": {"agree": 8, "disagree": 0}, "on_each_pair's_order": {"agree": 23, "disagree": 0, "too_close_to_tell": 5}, "mean_difference": 0.925, "mean_absolute_difference_as_percent_of_the_mean_size": 3.6, "mean_absolute_difference_in_changes_between_members_as_percent_of_their_mean_size": 6.2}, "LDA against r²SCAN+rVV10": {"on_each_member's_sign": {"agree": 8, "disagree": 0}, "on_each_pair's_order": {"agree": 23, "disagree": 0, "too_close_to_tell": 5}, "mean_difference": -0.563, "mean_absolute_difference_as_percent_of_the_mean_size": 2.3, "mean_absolute_difference_in_changes_between_members_as_percent_of_their_mean_size": 19.5}}}, {"quantity": "the polar phase's e33, in C/m²", "methods_and_checks": ["DFT, for one domain at 0 K, from structures that the learned potential PET-MAD proposed. Each functional has its own relaxations. Signs are for an axis along the polarisation, as counted from the fluorite structure. This quantity wasn't checked against measurements in HfO2 or ZrO2."], "members": [{"member": "Al", "r²SCAN+rVV10": -1.37, "r²SCAN": -1.13, "PBEsol": -1.38, "LDA": -1.29}, {"member": "Y", "r²SCAN+rVV10": -1.42, "r²SCAN": -1.25, "PBEsol": -1.32, "LDA": -1.51}, {"member": "La", "r²SCAN+rVV10": -1.53, "r²SCAN": -1.39, "PBEsol": -1.46, "LDA": -1.66}, {"member": "Gd", "r²SCAN+rVV10": -1.51, "r²SCAN": -1.33, "PBEsol": -1.39, "LDA": -1.6}, {"member": "Ga", "r²SCAN+rVV10": -1.23, "r²SCAN": -1.13, "PBEsol": -1.17, "LDA": -1.22}, {"member": "Sc", "r²SCAN+rVV10": -1.31, "r²SCAN": -1.18, "PBEsol": -1.26, "LDA": -1.43}, {"member": "Er", "r²SCAN+rVV10": -1.4, "r²SCAN": -1.23, "PBEsol": -1.3, "LDA": -1.49}, {"member": "Lu", "r²SCAN+rVV10": -1.34, "r²SCAN": -1.18, "PBEsol": -1.26, "LDA": -1.44}], "agreement": {"margin": 0.015, "all methods": {"on_each_member's_sign": {"agree": 8, "disagree": 0}, "on_each_pair's_order": {"agree": 21, "disagree": 4, "too_close_to_tell": 3}}, "r²SCAN against r²SCAN+rVV10": {"on_each_member's_sign": {"agree": 8, "disagree": 0}, "on_each_pair's_order": {"agree": 24, "disagree": 2, "too_close_to_tell": 2}, "mean_difference": 0.161, "mean_absolute_difference_as_percent_of_the_mean_size": 11.6, "mean_absolute_difference_in_changes_between_members_as_percent_of_their_mean_size": 39.5}, "PBEsol against r²SCAN+rVV10": {"on_each_member's_sign": {"agree": 8, "disagree": 0}, "on_each_pair's_order": {"agree": 24, "disagree": 2, "too_close_to_tell": 2}, "mean_difference": 0.0713, "mean_absolute_difference_as_percent_of_the_mean_size": 5.3, "mean_absolute_difference_in_changes_between_members_as_percent_of_their_mean_size": 38.3}, "LDA against r²SCAN+rVV10": {"on_each_member's_sign": {"agree": 8, "disagree": 0}, "on_each_pair's_order": {"agree": 25, "disagree": 2, "too_close_to_tell": 1}, "mean_difference": -0.0662, "mean_absolute_difference_as_percent_of_the_mean_size": 6.4, "mean_absolute_difference_in_changes_between_members_as_percent_of_their_mean_size": 63.8}}}, {"quantity": "the polar phase's d33 with its plane clamped, in pm/V", "methods_and_checks": ["DFT, for one domain at 0 K, from structures that the learned potential PET-MAD proposed. Each functional has its own relaxations. Signs are for an axis along the polarisation, as counted from the fluorite structure. This quantity wasn't checked against measurements in HfO2 or ZrO2."], "members": [{"member": "Al", "r²SCAN+rVV10": -3.72, "r²SCAN": -2.92, "PBEsol": -4.08, "LDA": -3.29}, {"member": "Y", "r²SCAN+rVV10": -3.77, "r²SCAN": -3.29, "PBEsol": -3.62, "LDA": -4.02}, {"member": "La", "r²SCAN+rVV10": -4.35, "r²SCAN": -3.91, "PBEsol": -4.26, "LDA": -4.7}, {"member": "Gd", "r²SCAN+rVV10": -4.12, "r²SCAN": -3.58, "PBEsol": -3.91, "LDA": -4.35}, {"member": "Ga", "r²SCAN+rVV10": -3.11, "r²SCAN": -2.9, "PBEsol": -3.1, "LDA": -3.07}, {"member": "Sc", "r²SCAN+rVV10": -3.36, "r²SCAN": -2.99, "PBEsol": -3.34, "LDA": -3.66}, {"member": "Er", "r²SCAN+rVV10": -3.71, "r²SCAN": -3.24, "PBEsol": -3.58, "LDA": -3.95}, {"member": "Lu", "r²SCAN+rVV10": -3.5, "r²SCAN": -3.07, "PBEsol": -3.42, "LDA": -3.76}], "agreement": {"margin": 0.05, "all methods": {"on_each_member's_sign": {"agree": 8, "disagree": 0}, "on_each_pair's_order": {"agree": 21, "disagree": 5, "too_close_to_tell": 2}}, "r²SCAN against r²SCAN+rVV10": {"on_each_member's_sign": {"agree": 8, "disagree": 0}, "on_each_pair's_order": {"agree": 22, "disagree": 2, "too_close_to_tell": 4}, "mean_difference": 0.467, "mean_absolute_difference_as_percent_of_the_mean_size": 12.6, "mean_absolute_difference_in_changes_between_members_as_percent_of_their_mean_size": 38.8}, "PBEsol against r²SCAN+rVV10": {"on_each_member's_sign": {"agree": 8, "disagree": 0}, "on_each_pair's_order": {"agree": 24, "disagree": 1, "too_close_to_tell": 3}, "mean_difference": 0.0412, "mean_absolute_difference_as_percent_of_the_mean_size": 3.5, "mean_absolute_difference_in_changes_between_members_as_percent_of_their_mean_size": 37.8}, "LDA against r²SCAN+rVV10": {"on_each_member's_sign": {"agree": 8, "disagree": 0}, "on_each_pair's_order": {"agree": 24, "disagree": 2, "too_close_to_tell": 2}, "mean_difference": -0.145, "mean_absolute_difference_as_percent_of_the_mean_size": 7.1, "mean_absolute_difference_in_changes_between_members_as_percent_of_their_mean_size": 54.6}}}, {"quantity": "the tetragonal phase's static permittivity normal to the film, with its fourfold axis in the film's plane", "methods_and_checks": ["DFT, for one domain at 0 K, from structures that the learned potential PET-MAD proposed. Each functional has its own relaxations. Against measurements, the static permittivity of stress-free cells in r²SCAN+rVV10 had errors of −31 to +145% (8 values) in HfO2 and its alloys and −11 to +27% (6 values) in ZrO2 and its alloys."], "members": [{"member": "Al", "note": "In every method the tetragonal cell has distorted with the cell's own period, and only 42 to 76% of the Hf and Zr that could have eight bonds keep them. That can halve its permittivity. The tetragonal phase's atoms moved further after its cell was relaxed, which leaves a stress of 0.5 GPa in r²SCAN+rVV10.", "r²SCAN+rVV10": 49.9, "r²SCAN": 33.8, "PBEsol": 33.1, "LDA": 50.6}, {"member": "Y", "note": "In every method the tetragonal cell has distorted with the cell's own period, and only 42 to 53% of the Hf and Zr that could have eight bonds keep them. That can halve its permittivity. The tetragonal phase's ions don't respond linearly to fields of ±1 MV/cm in r²SCAN+rVV10, so its linear values may hold only for much smaller ones.", "r²SCAN+rVV10": 43.7, "r²SCAN": 62.1, "PBEsol": 42.3, "LDA": 38.7}, {"member": "Gd", "note": "In r²SCAN+rVV10, r²SCAN and PBEsol the tetragonal cell has distorted with the cell's own period, and only 57 to 76% of the Hf and Zr that could have eight bonds keep them. That can halve its permittivity.", "r²SCAN+rVV10": 44.6, "r²SCAN": 40.6, "PBEsol": 41.8, "LDA": 47.3}, {"member": "Ga", "note": "In every method the tetragonal cell has distorted with the cell's own period, and only 46 to 72% of the Hf and Zr that could have eight bonds keep them. That can halve its permittivity.", "r²SCAN+rVV10": 71.3, "r²SCAN": 60.9, "PBEsol": 50.9, "LDA": 49.4}, {"member": "Sc", "note": "Its own record lists a doubt. The tetragonal phase's ions don't respond linearly to fields of ±1 MV/cm in r²SCAN+rVV10, so its linear values may hold only for much smaller ones.", "r²SCAN+rVV10": 78.8, "r²SCAN": 181.2, "PBEsol": 85.8, "LDA": 63.0}, {"member": "Er", "note": "In every method the tetragonal cell has distorted with the cell's own period, and only 42 to 57% of the Hf and Zr that could have eight bonds keep them. That can halve its permittivity. The tetragonal phase's ions don't respond linearly to fields of ±1 MV/cm in r²SCAN+rVV10, so its linear values may hold only for much smaller ones.", "r²SCAN+rVV10": 43.8, "r²SCAN": 63.7, "PBEsol": 42.1, "LDA": 39.8}, {"member": "Lu", "note": "In r²SCAN+rVV10, r²SCAN and PBEsol the tetragonal cell has distorted with the cell's own period, and only 42 to 46% of the Hf and Zr that could have eight bonds keep them. That can halve its permittivity. The other methods are in a less distorted form.", "r²SCAN+rVV10": 43.9, "r²SCAN": 61.0, "PBEsol": 42.3, "LDA": 57.7}], "agreement": {"margin": 0.6, "all methods": {"on_each_member's_sign": {"agree": 7, "disagree": 0}, "on_each_pair's_order": {"agree": 7, "disagree": 13, "too_close_to_tell": 1}}, "r²SCAN against r²SCAN+rVV10": {"on_each_member's_sign": {"agree": 7, "disagree": 0}, "on_each_pair's_order": {"agree": 8, "disagree": 9, "too_close_to_tell": 4}, "mean_difference": 18.2, "mean_absolute_difference_as_percent_of_the_mean_size": 50.1, "mean_absolute_difference_in_changes_between_members_as_percent_of_their_mean_size": 263.7}, "PBEsol against r²SCAN+rVV10": {"on_each_member's_sign": {"agree": 7, "disagree": 0}, "on_each_pair's_order": {"agree": 11, "disagree": 4, "too_close_to_tell": 6}, "mean_difference": -5.39, "mean_absolute_difference_as_percent_of_the_mean_size": 13.8, "mean_absolute_difference_in_changes_between_members_as_percent_of_their_mean_size": 68.7}, "LDA against r²SCAN+rVV10": {"on_each_member's_sign": {"agree": 7, "disagree": 0}, "on_each_pair's_order": {"agree": 14, "disagree": 4, "too_close_to_tell": 3}, "mean_difference": -4.21, "mean_absolute_difference_as_percent_of_the_mean_size": 17.0, "mean_absolute_difference_in_changes_between_members_as_percent_of_their_mean_size": 90.1}}}, {"quantity": "the monoclinic phase's static permittivity normal to the film, with its long axis (when stress-free) along the film's normal and its twofold axis in the film's plane", "methods_and_checks": ["DFT, for one domain at 0 K, from structures that the learned potential PET-MAD proposed. Each functional has its own relaxations. Against measurements, the static permittivity of stress-free cells in r²SCAN+rVV10 had errors of −31 to +145% (8 values) in HfO2 and its alloys and −11 to +27% (6 values) in ZrO2 and its alloys."], "members": [{"member": "Al", "r²SCAN+rVV10": 15.5, "r²SCAN": 15.8, "PBEsol": 16.1, "LDA": 15.4}, {"member": "Y", "r²SCAN+rVV10": 15.5, "r²SCAN": 16.0, "PBEsol": 16.2, "LDA": 15.3}, {"member": "La", "r²SCAN+rVV10": 16.5, "r²SCAN": 16.9, "PBEsol": 17.0, "LDA": 16.1}, {"member": "Gd", "r²SCAN+rVV10": 15.6, "r²SCAN": 16.0, "PBEsol": 16.3, "LDA": 15.4}, {"member": "Ga", "r²SCAN+rVV10": 15.9, "r²SCAN": 16.1, "PBEsol": 16.5, "LDA": 15.7}, {"member": "Sc", "r²SCAN+rVV10": 15.5, "r²SCAN": 15.9, "PBEsol": 16.2, "LDA": 15.3}, {"member": "Er", "r²SCAN+rVV10": 15.5, "r²SCAN": 15.9, "PBEsol": 16.2, "LDA": 15.3}, {"member": "Lu", "r²SCAN+rVV10": 15.4, "r²SCAN": 15.8, "PBEsol": 16.1, "LDA": 15.2}], "agreement": {"margin": 0.2, "all methods": {"on_each_member's_sign": {"agree": 8, "disagree": 0}, "on_each_pair's_order": {"agree": 9, "disagree": 0, "too_close_to_tell": 19}}, "r²SCAN against r²SCAN+rVV10": {"on_each_member's_sign": {"agree": 8, "disagree": 0}, "on_each_pair's_order": {"agree": 9, "disagree": 0, "too_close_to_tell": 19}, "mean_difference": 0.375, "mean_absolute_difference_as_percent_of_the_mean_size": 2.4, "mean_absolute_difference_in_changes_between_members_as_percent_of_their_mean_size": 26.0}, "PBEsol against r²SCAN+rVV10": {"on_each_member's_sign": {"agree": 8, "disagree": 0}, "on_each_pair's_order": {"agree": 12, "disagree": 0, "too_close_to_tell": 16}, "mean_difference": 0.65, "mean_absolute_difference_as_percent_of_the_mean_size": 4.1, "mean_absolute_difference_in_changes_between_members_as_percent_of_their_mean_size": 22.0}, "LDA against r²SCAN+rVV10": {"on_each_member's_sign": {"agree": 8, "disagree": 0}, "on_each_pair's_order": {"agree": 13, "disagree": 0, "too_close_to_tell": 15}, "mean_difference": -0.212, "mean_absolute_difference_as_percent_of_the_mean_size": 1.4, "mean_absolute_difference_in_changes_between_members_as_percent_of_their_mean_size": 21.0}}}]}